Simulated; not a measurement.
{"formula": "Au3ScO6", "space_group": "P-1", "property": "band gap", "method": {"name": "HSE06, without phonons or spin–orbit coupling, but for the values that name the coupling", "program": "dft", "known_error": "In our one test on a compound with trivalent Cu, Ag or Au, the mixed-valent AgO, HSE06's gap was a few tenths of an eV narrower than the measured one, though it often overstates other metals' gaps between d levels."}, "notes": ["If this gap lies between the filled and the empty d levels of Au, excitations within that shell can absorb light far below it.", "HSE06's band edges were sought on its k-mesh, at points where the ground state's bands lie at or near their edges, and where its own levels pointed to a narrower gap. So a place that symmetry doesn't fix is usually taken from those bands, and is only rough.", "The change that spin–orbit coupling makes to the gap is from HSE06 made self-consistent with it.", "Coordinates of k are in the reciprocal axes of the conventional cell."], "structure": {"cell": {"a": 4.367, "b": 5.727, "c": 5.832, "alpha": 67.9, "beta": 87.1, "gamma": 90.82}, "sites": [["Au", "1a", 0, 0, 0], ["Au", "1e", 0.5, 0.5, 0], ["Au", "1f", 0.5, 0, 0.5], ["Sc", "1g", 0, 0.5, 0.5], ["O", "2i", 0.1793, 0.1435, 0.6517], ["O", "2i", 0.2393, 0.6884, 0.154], ["O", "2i", 0.3172, 0.6549, 0.6745]], "relaxed_in": "r²SCAN", "starting_structure": "a guess, made by putting other elements into another crystal's structure, and relaxing or resizing it with learned potentials"}, "values": {"band_gap_eV": 2.54, "gap_type": "indirect, but nearly direct", "valence_top_at": "zone-boundary point k = (0.5, 0.5, 0.5)", "conduction_bottom_at": "near k = (0.12, 0.11, 0.32)", "least_direct_gap_eV": 2.57, "least_direct_gap_at": "zone-boundary point k = (0.5, 0.5, 0.5)", "band_gap_with_spin_orbit_eV": 2.52, "gap_type_with_spin_orbit": "direct, or nearly so", "least_direct_gap_with_spin_orbit_eV": 2.52}, "ground_state": {"method": "r²SCAN", "program": "dft", "energy_above_hull_meV_per_atom": 0, "band_gap_eV": 1.28, "band_gap_with_spin_orbit_eV": 1.26, "magnetic_order": "none"}, "notes_on_the_results": {"notes": ["In hindsight, the test on AgO probably shows no error of HSE06's."]}, "run_times": {"this_property": ["HSE06 single point with band energies, 2 runs (10 atoms): 14 s (36 k-points, bands at 2 k-points) and 30 s (120 k-points, bands at 6 k-points) on 16 vCPUs (AMD EPYC).", "HSE06+SOC single point with band energies (10 atoms, 36 k-points, bands at 2 k-points): 3.5 min on 16 vCPUs (Intel Xeon).", "Together these used 67 vCPU-minutes."]}}